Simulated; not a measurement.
{"formula": "Sc2MgRh4In", "space_group": "R-3m", "property": "orbital make-up of the electronic states", "method": {"name": "r²SCAN, with Löwdin's projections of the states", "program": "our DFT code", "known_error": "In our tests on 61 crystals, our DFT code and VASP agreed within 0.05 eV on a centre and 1 point on a share nine times in ten, but another choice of orbitals often changes a share by 10 to 60% of itself, and typically moves a centre by 0.1 eV, or by 0.3 for an early metal's d and 0.7 for a metal's p."}, "notes": ["Our DFT code projects the states on free atoms' orbitals, made orthogonal by Löwdin's method, and our own script averages over energy, so counts and shares are approximate.", "A shell's centre is the mean energy of the middle 80% of its filled states, over all its element's atoms, and its marks are the means around their 10% and 90% points. Its count includes its share of the bonds, so a formally empty shell has one too.", "Energies are from the Fermi level, and states are counted down to −12 eV, or −17 for Sc 3d, In 5s and In 5p. A shell may have gaps between its marks, so its centre is a mean and needn't be a level. Weight in a distant band can pull a mark far out, and the centre too.", "Densities of states are of both spins, and are converged to about 5%, except beside narrow peaks and in dips. Those at the Fermi level are averaged over about 0.1 eV, so beside a steep edge they take in its tail.", "The rest of the states lies in shells that aren't named, such as most elements' outer s, or in no orbital, as between the atoms. Most metals' empty p shells aren't projected on, so their neighbours' counts and shares take in part of that weight.", "The d shell of Sc is wide enough to take in part of the neighbours' states, so its weight in the filled states and at the Fermi level can be too high.", "These states are calculated without spin–orbit coupling, which would split In 5p."], "structure": {"cell": {"a": 4.492, "c": 21.976}, "sites": [["Sc", "6c", 0, 0, 0.2507], ["Mg", "3a", 0, 0, 0], ["Rh", "6c", 0, 0, 0.124], ["Rh", "6c", 0, 0, 0.3741], ["In", "3b", 0, 0, 0.5]], "relaxed_in": "r²SCAN", "starting_structure": "a calculated one from the Alexandria database"}, "values": {"filled_shells": {"Sc 3d": {"electrons_per_atom": 1.8, "centre_eV": -2.39, "lower_mark_eV": -4.3, "upper_mark_eV": -0.6}, "Rh 4d": {"electrons_per_atom": 8.5, "centre_eV": -2.24, "lower_mark_eV": -3.7, "upper_mark_eV": -1.1}, "In 5s": {"electrons_per_atom": 1.2, "centre_eV": -6.29, "lower_mark_eV": -7.7, "upper_mark_eV": -1.3}, "In 5p": {"electrons_per_atom": 2.2, "centre_eV": -3.24, "lower_mark_eV": -4.8, "upper_mark_eV": -0.7}}, "states_at_the_fermi_level_per_eV_per_atom": 0.33, "mean_states_per_eV_per_atom_in_ranges_from_the_fermi_level": {"−1.5 to 0 eV": 0.89, "−0.3 to 0 eV": 0.43, "0 to 0.3 eV": 0.24, "0 to 1.5 eV": 0.4}, "shares_at_the_fermi_level_percent": {"Rh 4d": 38, "Sc 3d": 24, "In 5p": 14, "In 5s": 2, "the rest": 21}, "states_at_the_fermi_level_per_eV_per_atom_of_its_element": {"Sc 3d": 0.32, "Rh 4d": 0.25, "In 5s": 0.065, "In 5p": 0.37}}, "ground_state": {"method": "r²SCAN", "program": "our DFT code", "energy_above_hull_meV_per_atom": 0, "magnetic_order": "none"}, "notes_on_the_results": {"notes": ["Within 1.5 eV of the Fermi level the density of states, per eV and atom and averaged over about 0.1 eV, is highest (2.02) at the lower end of that range. Within 1.5 eV of the Fermi level it is lowest (0.11) at +0.50 eV."]}, "run_times": {"this_property": ["Our DFT code, r²SCAN single point with density of states (8 atoms, 9×9×9 k-mesh, 17×17×17 k-mesh for the density of states): 16 s on 16 vCPUs (AMD EPYC)."]}}